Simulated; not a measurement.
{"formula": "MgZn2Mn3O8", "space_group": "P1", "property": "effective masses", "method": {"name": "r²SCAN+U without spin–orbit coupling or phonons, as the bare bands' conductivity masses, averaged over each edge's carriers at 300 K", "program": "The DFT code and BoltzTraP2 26.3.1"}, "notes": ["A carrier's mass is the harmonic mean over directions.", "The distance to the next band is the least at one k-point, among the states within 0.1 eV of the edge.", "The moments are held in their order, which a real crystal may have lost at 300 K. Another order, even of nearly the same energy, can halve or double a heavy mass.", "These masses can depend strongly on the U, and with the same U two codes differed by a quarter in one of our tests. Real carriers in such a crystal may hop as small polarons, which are left out.", "The remaining notes are on the crystal's structure and ground state.", "In our tests on oxides, the gap in r²SCAN with a U missed measured ones by 0.5 eV on average, and was about as often too wide as too narrow.", "r²SCAN+U can choose the wrong magnetic order, or give one to a crystal that really has none."], "caution": "Some of these results are doubtful; see the notes after them.", "structure": {"cell": {"a": 5.072, "b": 5.503, "c": 5.897, "alpha": 63.13, "beta": 86.19, "gamma": 82.53}, "sites": [["Mg", "1a", 0, 0, 0], ["Zn", "1a", 0.4717, 0.2199, 0.6491], ["Zn", "1a", 0.5259, 0.7994, 0.3534], ["Mn", "1a", -0.0033, 0.7381, 0.718], ["Mn", "1a", 0.0041, 0.2722, 0.2707], ["Mn", "1a", 0.503, 0.5066, 0.0112], ["O", "1a", 0.133, 0.1105, 0.6086], ["O", "1a", 0.1679, 0.6066, 0.1221], ["O", "1a", 0.3014, 0.1216, 0.1416], ["O", "1a", 0.3533, 0.5757, 0.682], ["O", "1a", 0.6642, 0.4407, 0.3306], ["O", "1a", 0.7008, 0.8926, 0.8517], ["O", "1a", 0.8544, 0.3875, 0.9319], ["O", "1a", 0.861, 0.9374, 0.3553]], "relaxed_in": "r²SCAN+U (U = 1.7 eV on Mn)", "starting_structure": "a calculated one from the Materials Project"}, "values": {"electron_mass_mₑ": 3.4, "electron_masses_by_direction_mₑ": {"at 18° from the normal to the ac plane": 2.4, "at 15° from [10−1]": 3.5, "at 14° from [101]": 6.2}, "electron_density_of_states_mass_mₑ": 3.2, "effective_density_of_conduction_states_at_300_K_per_cm3": 1.4e+20, "distance_to_the_next_conduction_band_of_its_spin_eV": 0.21, "hole_mass_mₑ": 3.3, "hole_masses_by_direction_mₑ": {"along [01−1]": 1.2, "at 10° from [011]": 13, "at 10° from the normal to the bc plane": 37}, "hole_density_of_states_mass_mₑ": 5.3, "effective_density_of_valence_states_at_300_K_per_cm3": 3e+20, "distance_to_the_next_valence_band_of_its_spin_eV": 0.06}, "ground_state": {"method": "r²SCAN+U", "program": "dft", "energy_above_hull_meV_per_atom": 98, "magnetic_order": "antiferromagnetic"}, "notes_on_the_results": {"notes": ["The gap of these bands, 1.09 eV, is well under HSE06's, 2.40, but HSE06 can overstate the gaps of such compounds, so either may be the nearer.", "The magnetic cell is twice as large as the crystal's primitive cell. That folds the bands, so the next band can be the same one, brought from another wavevector.", "The remaining notes are on the crystal's structure and ground state.", "Learned potentials relaxed some other structures of this formula and put them higher, and DFT didn't calculate them, so one may still be lower."], "on_the_method": {"known_error": "We have no test on magnets or on bands as narrow as its electrons' and holes', whose masses depend strongly on the functional and the U, and whose real carriers often hop as small polarons."}}, "run_times": {"this_property": ["r²SCAN+U single point with band energies, 5 runs (28 atoms, 168 k-points, spin-polarised): from 82 s (bands at 99 k-points) to 3.4 min (bands at 320 k-points) on 16 vCPUs (AMD EPYC), summing to 13 min.", "BoltzTraP2, band interpolation and Boltzmann transport (28 atoms, 10 bands, 615 irreducible k-points): 11 s on 4 vCPUs (Intel Xeon).", "Together these used 3.5 vCPU-hours."]}}